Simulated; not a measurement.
{"formula": "Sr3AuIn3", "space_group": "C2/m", "property": "Mössbauer parameters", "of": {"nucleus": "197Au"}, "method": {"name": "r²SCAN", "program": "dft", "known_error": "Those of linear gold(I) were 11 to 38% too small, and those of square-planar gold(III) up to 1.9 mm/s off, most of all where the measured one is near zero."}, "notes": ["Spin–orbit coupling is left out, which can move the gradients at and beside Au and In. In our tests it moved some heavy elements' by next to nothing, and Bi's in Bi₂Se₃ by over half.", "The line was fitted to shifts from −1.47 to +2.45 mm/s, so one outside that range may be further off."], "values": {"sites": {"Au": {"isomer_shift_mm_per_s": null, "quadrupole_splitting_mm_per_s": -2.17, "Vzz_1e21_V_per_m2": -20.5, "asymmetry": 0.04, "Vzz_axis": "at 51° to its shortest bond (to In)"}}}, "structure": {"cell": {"a": 12.518, "b": 4.322, "c": 17.126, "beta": 105.59}, "sites": [["Sr", "4i", 0.0071, 0, 0.3853], ["Sr", "4i", 0.1195, 0, 0.9234], ["Sr", "4i", 0.2327, 0, 0.2369], ["Au", "4i", 0.3015, 0, 0.6283], ["In", "4i", 0.3206, 0, 0.4613], ["In", "4i", 0.3991, 0, 0.9225], ["In", "4i", 0.4872, 0, 0.7712]], "relaxed_in": "r²SCAN", "starting_structure": "a calculated one from the Alexandria database"}, "ground_state": {"method": "r²SCAN", "program": "dft", "energy_above_hull_meV_per_atom": 54, "magnetic_order": "none"}, "notes_on_the_results": {"notes": ["The parameters are for atoms at rest. Velocities are for the γ ray of 77.3 keV. The splitting has the sign of eQVzz, for the ground level's tabulated quadrupole moment Q of +547 mb (Stone, IAEA, INDC(NDS)-0833, 2021).", "At Au the isomer shift comes out as +4.70 mm/s.", "By Löwdin's projections in the DFT code, Au's d orbitals hold 9.64 electrons, and dxy + dx²−y² − (dxz + dyz)/2 − dz² is +0.02, with z along the axis of Vzz. These counts move charge from anions to cations, so they compare only between sites with like neighbours, and to about 0.03 electron. A positive imbalance makes Vzz more positive, but uneven p orbitals, which aren't counted, often outweigh it.", "The isomer shift is against a source in Pt, from the density at the nucleus by a straight line that is fitted to the measured shifts of 12 sites. It misses those by nearly a fifth of their range, so the shift isn't given as a value."]}, "run_times": {"this_property": ["r²SCAN single point with electric field gradients (14 atoms, 432 k-points): 28 s on 16 vCPUs (Intel Xeon).", "r²SCAN single point with electric field gradients on a coarser k-mesh as a check (14 atoms, 216 k-points): 1.9 min on 4 vCPUs (Intel Xeon).", "r²SCAN single point (14 atoms, 225 k-points): 35 s on 16 vCPUs (Intel Xeon).", "Together these used 24 vCPU-minutes."]}}